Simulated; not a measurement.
{"formula": "CuAg14In", "space_group": "Amm2", "property": "orbital make-up of the electronic states", "method": {"name": "r²SCAN, with Löwdin's projections of the states", "program": "our DFT code", "known_error": "In our tests on 61 crystals, our DFT code and VASP agreed within 0.05 eV on a centre and 1 point on a share nine times in ten, but another choice of orbitals often changes a share by 10 to 60% of itself, and typically moves a centre by 0.1 eV, or by 0.3 for an early metal's d and 0.7 for a metal's p."}, "notes": ["Our DFT code projects the states on free atoms' orbitals, made orthogonal by Löwdin's method, and our own script averages over energy, so counts and shares are approximate.", "A shell's centre is the mean energy of the middle 80% of its filled states, over all its element's atoms, and its marks are the means around their 10% and 90% points. Its count includes its share of the bonds, so a formally empty shell has one too.", "Energies are from the Fermi level, and states are counted down to −12 eV, or −17 for In 5s and In 5p. A shell may have gaps between its marks, so its centre is a mean and needn't be a level. Weight in a distant band can pull a mark far out, and the centre too.", "Densities of states are of both spins, and are converged to about 5%, except beside narrow peaks and in dips. Those at the Fermi level are averaged over about 0.1 eV, so beside a steep edge they take in its tail.", "These states are calculated without spin–orbit coupling, which would split In 5p."], "caution": "Some of these results are doubtful; see the notes after them.", "structure": {"cell": {"a": 9.463, "b": 5.776, "c": 10.073}, "sites": [["Cu", "2a", 0, 0, 0], ["Ag", "2b", 0.5, 0, 0.1668], ["Ag", "2b", 0.5, 0, 0.668], ["Ag", "4c", 0.2461, 0, 0.8354], ["Ag", "4c", 0.2534, 0, 0.3324], ["Ag", "4d", 0, 0.2482, 0.2485], ["Ag", "4e", 0.5, 0.249, 0.9181], ["Ag", "8f", 0.2479, 0.2465, 0.083], ["In", "2a", 0, 0, 0.4979]], "relaxed_in": "r²SCAN", "starting_structure": "a calculated one from the Alexandria database"}, "values": {"filled_shells": {"Cu 3d": {"electrons_per_atom": 9.8, "centre_eV": -2.63, "lower_mark_eV": -3.7, "upper_mark_eV": -2.2}, "Ag 4d": {"electrons_per_atom": 9.9, "centre_eV": -4.86, "lower_mark_eV": -6.2, "upper_mark_eV": -3.5}, "In 5s": {"electrons_per_atom": 1.4, "centre_eV": -6.16, "lower_mark_eV": -8.5, "upper_mark_eV": -1.3}, "In 5p": {"electrons_per_atom": 2.8, "centre_eV": -3.41, "lower_mark_eV": -6.5, "upper_mark_eV": -0.5}}, "states_at_the_fermi_level_per_eV_per_atom": 0.26, "mean_states_per_eV_per_atom_in_ranges_from_the_fermi_level": {"−1.5 to 0 eV": 0.25, "−0.3 to 0 eV": 0.23, "0 to 0.3 eV": 0.29, "0 to 1.5 eV": 0.27}, "shares_at_the_fermi_level_percent": {"Ag 4d": 13, "In 5p": 12, "In 5s": 2, "Cu 3d": 2, "the rest": 72}, "states_at_the_fermi_level_per_eV_per_atom_of_its_element": {"Cu 3d": 0.065, "Ag 4d": 0.038, "In 5s": 0.072, "In 5p": 0.48}}, "ground_state": {"method": "r²SCAN", "program": "our DFT code", "energy_above_hull_meV_per_atom": 25, "magnetic_order": "none"}, "notes_on_the_results": {"notes": ["Within 1.5 eV of the Fermi level the density of states, per eV and atom and averaged over about 0.1 eV, is highest (0.32) at +0.30 eV. Within 1.5 eV of the Fermi level it is lowest (0.21) at −0.55 eV.", "The rest of the states lies in shells that aren't named, such as most elements' outer s, or in no orbital, as between the atoms. At the Fermi level it is so large that the named shells are a poor description. Most metals' empty p shells aren't projected on, so their neighbours' counts and shares take in part of that weight."]}, "run_times": {"this_property": ["Our DFT code, r²SCAN single point with density of states (16 atoms, 196 k-points, 1,183-point k-mesh for the density of states): 2.2 min on 16 vCPUs (Intel Xeon)."]}}